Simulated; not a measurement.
{"formula": "CsRb3Au4", "space_group": "R-3m", "property": "refractive index and optical absorption", "method": {"name": "r²SCAN with spin–orbit coupling, by independent particles, with the shift that would give HSE06's gap without the coupling, and without excitons, local fields or phonons", "program": "dft", "known_error": "In our tests it missed 15 measured gaps of compounds of Tl, Pb or Bi by 0.4 eV on average, mostly too low, and eight refractive indices were 4% too high."}, "notes": ["Each transition is smeared by 0.1 eV, which limits how well an onset is placed.", "The remaining notes are on the crystal's structure and ground state.", "In an intermetallic compound, boride, carbide or silicide of a transition metal, the gap in r²SCAN can be too wide as well as too narrow."], "caution": "Some of these results are doubtful; see the notes after them.", "values": {"refractive_index_at_long_wavelengths": 2.55, "electronic_permittivity": 6.51, "refractive_index_at_589_nm": 3.25, "refractive_index_at_589_nm_by_polarisation": {"across c": 3.25, "along c": 3.24}, "birefringence_at_long_wavelengths": 0.002, "birefringence_at_589_nm": 0.003, "abbe_number": null, "onset_of_direct_absorption_at_1_per_μm_eV": 1.47, "onset_above_band_gap_eV": 0.96, "onset_of_direct_absorption_at_10_per_μm_eV": 2.07, "direct_absorption_at_589_nm_per_μm": 11, "efficiency_of_an_ideal_solar_cell_0.5_μm_thick_by_direct_absorption_percent": 6.1}, "structure": {"cell": {"a": 5.859, "c": 28.746}, "sites": [["Cs", "3a", 0, 0, 0], ["Rb", "3b", 0, 0, 0.5], ["Rb", "6c", 0, 0, 0.2497], ["Au", "6c", 0, 0, 0.1271], ["Au", "6c", 0, 0, 0.3775]], "relaxed_in": "r²SCAN", "starting_structure": "a calculated one from the Alexandria database"}, "ground_state": {"method": "r²SCAN", "program": "dft", "energy_above_hull_meV_per_atom": 24, "magnetic_order": "none"}, "notes_on_the_results": {"notes": ["Every transition is moved down by 0.10 eV, which without the coupling would make the least direct gap 1.80 eV, as in HSE06. The coupling narrows r²SCAN's least direct gap by 0.47 eV, to 1.42 eV, which the shift makes 1.33 eV. It narrows r²SCAN's band gap by 0.04 eV, and the same change turns the 0.55 eV in HSE06 into 0.51 eV.", "Up to 8 eV, the mean ε₂, smoothed by 0.1 eV, has peaks of 9.8 at 3.3 eV and 2.5 at 7.6 eV.", "Light of 589 nm lies above the direct gap, so the index there is the real part of a complex one, which we haven't tested and which can change fast with the wavelength. The mean index rises by 0.0389 from 656 to 486 nm, for an Abbe number of 57.6, which doesn't count, since the crystal absorbs at or near those wavelengths.", "Sunlight (AM1.5G) offers 66.5 mA/cm² above the band gap of 0.51 eV, of which a film 500 nm thick on a mirror, with no reflection at its front, absorbs 28.9 by direct transitions. With only the radiative loss of a perfect absorber with that gap, a film's efficiency would be 6.1%. With so indirect a gap a real film also absorbs with a phonon's help, as silicon does, and could be far more efficient.", "Without the coupling, by the same functional and shift, absorption would reach 1 per μm at 1.83 eV, which is 1.28 eV above its band gap of 0.55 eV; at 589 nm the absorption would be 7.2 per μm and the index 3.26; a film's efficiency would be 4.3%.", "The onsets share the error of HSE06's gap. In our tests on 27 semiconductors to which it gave under 1 eV, HSE06 missed the measured gap by 0.2 eV on average."]}, "run_times": {"this_property": ["r²SCAN single point, 2 runs (8 atoms): 7 s (32 k-points) and 14 s (196 k-points) on 4 vCPUs (Intel Xeon).", "HSE06 single point (8 atoms, 64 k-points): 15 s on 16 vCPUs (Intel Xeon).", "r²SCAN+SOC single point with band energies (8 atoms, 64 k-points, with a search for the band edges over many further k-points): 14 s on 16 vCPUs (Intel Xeon).", "r²SCAN+SOC single point with independent-particle optics (8 atoms, 108 k-points, 2,916-point k-mesh for the optics, 210 bands): 7.9 min on 16 vCPUs (Intel Xeon).", "r²SCAN single point with independent-particle optics (8 atoms, 108 k-points, 2,916-point k-mesh for the optics, 105 bands): 46 s on 16 vCPUs (Intel Xeon).", "r²SCAN single point with independent-particle optics (8 atoms, 108 k-points, 105 bands, k·p interpolation between the k-points): 41 s on 4 vCPUs (Intel Xeon).", "Together these used 2.5 vCPU-hours."]}}